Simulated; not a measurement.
{"formula": "RbPuSn2Br8", "space_group": "P-1", "property": "electric field gradients and quadrupole couplings", "method": {"name": "r²SCAN+U (U = 1 eV on Pu)", "program": "dft", "known_error": "In our tests on 74 crystals, none a known magnet or with a U, 83 quadrupole couplings lay typically 10% from the measured ones, but small ones can be far off, and in four salts with nearly degenerate d orbitals Fe's Mössbauer splittings were mostly 1.6 to 3 times too large."}, "notes": ["The gradients are for atoms at rest. Vzz is the tensor's principal value of largest size. A coupling is the size of eQVzz/h, for the isotope's tabulated quadrupole moment Q (Stone, IAEA, INDC(NDS)-0833, 2021). A site's number counts its element's sites in the structure's order.", "Spin–orbit coupling is left out, which can move the gradients at and beside Pu and Sn. In our tests it moved some heavy elements' by next to nothing, and Bi's in Bi₂Se₃ by over half.", "The gradients are those of the magnetic state, whose order, uneven filling of the orbitals or slight distortion can give a site a gradient or an asymmetry that the structure's symmetry forbids. Where it makes a site's atoms differ, the largest is given. An NQR line leaves out the hyperfine field of that order, which would split it.", "The remaining notes are on the crystal's structure and ground state.", "r²SCAN+U can choose the wrong magnetic order, or give one to a crystal that really has none."], "caution": "The crystal's structure or ground state is in some doubt; see the notes after the results.", "structure": {"cell": {"a": 6.663, "b": 7.273, "c": 9.606, "alpha": 84.83, "beta": 87.84, "gamma": 88.56}, "sites": [["Rb", "1a", 0, 0, 0], ["Pu", "1b", 0, 0, 0.5], ["Sn", "2i", 0.4988, 0.4865, 0.2492], ["Br", "2i", 0.2418, 0.332, 0.467], ["Br", "2i", 0.2376, 0.8303, 0.2881], ["Br", "2i", 0.2677, 0.8655, 0.7184], ["Br", "2i", 0.2589, 0.3835, 0.055]], "relaxed_in": "r²SCAN+U (U = 1 eV on Pu)", "starting_structure": "a calculated one from the Alexandria database"}, "values": {"sites": {"Rb": {"Vzz_1e21_V_per_m2": -3.08, "asymmetry": 0.15, "isotope": "87Rb", "quadrupole_coupling_size_MHz": 9.94, "highest_NQR_line_MHz": 4.99}, "Pu": {"Vzz_1e21_V_per_m2": null}, "Sn": {"Vzz_1e21_V_per_m2": -12.8, "asymmetry": 0.2}, "Br1": {"Vzz_1e21_V_per_m2": 22.0, "asymmetry": 0.59, "Vzz_axis": "at 13° to its shortest bond (to Sn)", "isotope": "79Br", "quadrupole_coupling_size_MHz": 164, "highest_NQR_line_MHz": 86.8}, "Br2": {"Vzz_1e21_V_per_m2": 14.7, "asymmetry": 0.35, "Vzz_axis": "at 25° to its shortest bond (to Pu)", "isotope": "79Br", "quadrupole_coupling_size_MHz": 110, "highest_NQR_line_MHz": 56.1}, "Br3": {"Vzz_1e21_V_per_m2": 17.0, "asymmetry": 0.57, "Vzz_axis": "at 32° to its shortest bond (to Pu)", "isotope": "79Br", "quadrupole_coupling_size_MHz": 127, "highest_NQR_line_MHz": 67.0}, "Br4": {"Vzz_1e21_V_per_m2": 25.0, "asymmetry": 0.18, "Vzz_axis": "towards a neighbouring Sn", "isotope": "79Br", "quadrupole_coupling_size_MHz": 186, "highest_NQR_line_MHz": 93.6}}}, "ground_state": {"method": "r²SCAN+U", "program": "dft", "energy_above_hull_meV_per_atom": 48, "magnetic_order": "ferromagnetic", "kind_of_order_is_decided_in_this_method": false}, "notes_on_the_results": {"notes": ["In 10²¹ V/m², Vzz comes out as +7.16 (asymmetry 0.58) at Pu. That isn't given as a value, since the f shell may be partly filled, and this calculation can't be relied on for which of its orbitals are filled.", "By Löwdin's projections, Br1's p orbital along the axis of Vzz holds 1.64 electrons, and the two across it 1.86 each on average; Br3's p orbital along the axis of Vzz holds 1.68 electrons, and the two across it 1.86 each on average; Br4's p orbital along the axis of Vzz holds 1.63 electrons, and the two across it 1.90 each on average. These counts move charge from anions to cations, so they compare only between sites with like neighbours, and to about 0.03 electron. In our tests such counts followed large changes of a gradient, but not always those of about 10%.", "The remaining notes are on the crystal's structure and ground state.", "The ground state's moments on plutonium are the spins alone, without the orbital moments that spin–orbit coupling brings. The real moments on plutonium, and their order, may be quite different, or they may vanish.", "The magnetic order is undecided, since the lowest states are too close to rank with confidence.", "The electrons with a U may settle in several states, and this is the lowest that a search found in this cell."]}, "run_times": {"this_property": ["r²SCAN+U single point with electric field gradients (12 atoms, 96 k-points, spin-polarised): 69 s on 16 vCPUs (Intel Xeon).", "r²SCAN+U single point (12 atoms, 96 k-points, spin-polarised): 1.9 min on 16 vCPUs (Intel Xeon).", "Together these used 49 vCPU-minutes."]}}